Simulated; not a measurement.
{"formula": "RuGe4P4", "space_group": "P1", "property": "dielectric response", "method": {"name": "r²SCAN perturbation theory, at 0 K", "program": "dft", "known_error": "In our tests against measurements, in r²SCAN, electronic permittivities over 5, in transition metals' compounds, were typically 16% too high (12 crystals), and static ones under 20 in those compounds were 13% off (10, mostly measured at room temperature)."}, "notes": ["In our tests on crystals that have gaps under 1.5 eV and no Pb or Bi, the electronic permittivity was up to 40% off.", "The indices and the reflectance, at normal incidence, hold well below the gap and above the vibrations, and the polarisability is by Clausius and Mossotti's relation. A single permittivity is a mean over directions, and the single index and the reflectance follow from the mean electronic permittivity. The principal indices are listed lowest first, and the birefringence is their spread.", "Tensors have x along a and y in the plane of a and b, and a Born tensor is that of the atom at its site's listed position, with a row for each direction of the field. An element's sites are numbered in the structure's order.", "The listed frequencies are harmonic, at Γ and transverse, with each degenerate set given once. Stability away from Γ wasn't calculated.", "The static permittivity is for a cell that keeps its shape, so it leaves out any part from a piezoelectric strain.", "The remaining notes are on the crystal's structure and ground state.", "The gap in r²SCAN is typically 20 to 30% too narrow, by our tests."], "caution": "Some of these results are doubtful; see the notes after them.", "structure": {"cell": {"a": 5.081, "b": 5.783, "c": 6.339, "alpha": 85.69, "beta": 68.44, "gamma": 70.76}, "sites": [["Ru", "1a", 0, 0, 0], ["Ge", "1a", 0.2368, 0.3325, 0.4289], ["Ge", "1a", 0.3567, 0.5804, 0.881], ["Ge", "1a", 0.6673, 0.7642, 0.224], ["Ge", "1a", 0.8401, 0.9642, 0.6855], ["P", "1a", 0.1535, 0.0059, 0.3098], ["P", "1a", 0.3295, 0.2116, 0.7631], ["P", "1a", 0.6307, 0.3915, 0.1179], ["P", "1a", 0.7639, 0.6296, 0.562]], "relaxed_in": "r²SCAN", "starting_structure": "a calculated one from the Alexandria database"}, "values": {"static_permittivity": 18.4, "electronic_permittivity": 15.2, "ionic_permittivity": 3.28, "refractive_index": 3.89, "principal_refractive_indices": [3.815, 3.905, 3.962], "birefringence": 0.147, "reflectance_below_the_gap": 0.35, "electronic_polarisability_Å3_per_formula_unit": 32.2, "static_permittivity_tensor": [[19.0, -0.6, -1.2], [-0.6, 17.7, 0.4], [-1.2, 0.4, 18.7]], "electronic_permittivity_tensor": [[15.2, 0.1, -0.5], [0.1, 15.2, 0.2], [-0.5, 0.2, 15.1]], "born_charges_e": [{"site": "Ru", "mean": -5.59, "tensor": [[-6.17, 1.16, 0.64], [0.67, -4.68, -0.19], [0.54, -0.05, -5.93]]}, {"site": "Ge1", "mean": 1.44, "tensor": [[1.36, -0.42, 0.1], [-0.21, 1.52, 0.15], [-0.33, 0.37, 1.43]]}, {"site": "Ge2", "mean": 2.17, "tensor": [[2.31, -0.02, -0.52], [0.1, 1.82, -0.05], [-0.16, -0.08, 2.39]]}, {"site": "Ge3", "mean": 2.13, "tensor": [[2.16, -0.03, 0.39], [-0.16, 2.14, -0.31], [0.16, -0.23, 2.09]]}, {"site": "Ge4", "mean": 2.08, "tensor": [[2.23, -0.05, -0.41], [-0.16, 1.89, 0.24], [0.01, 0.07, 2.14]]}, {"site": "P1", "mean": -0.19, "tensor": [[-0.14, -0.16, 0.41], [-0.25, -0.32, -0.03], [0.47, -0.28, -0.12]]}, {"site": "P2", "mean": -0.18, "tensor": [[-0.27, 0.07, -0.38], [0.11, -0.26, -0.27], [-0.37, -0.2, -0.02]]}, {"site": "P3", "mean": -0.01, "tensor": [[0.24, -0.51, -0.45], [-0.29, -0.28, 0.44], [-0.28, 0.22, 0]]}, {"site": "P4", "mean": -1.84, "tensor": [[-1.72, -0.03, 0.2], [0.2, -1.83, 0.01], [-0.05, 0.17, -1.99]]}], "infrared_active_frequencies_cm-1": [140, 147, 148, 156, 170, 172, 179, 199, 212, 226, 236, 242, 324, 333, 343, 350, 357, 365, 370, 378, 385, 399, 404, 419], "permittivity_that_each_adds": [0.06, 0.02, 0.04, 0.14, 0.06, 0.2, 0.1, 0.07, 0.32, 0.73, 0.44, 0.5, 0.13, 0.06, 0.03, 0.01, 0.06, 0.11, 0.02, 0.04, 0.07, 0.04, 0.01, 0.03], "other_optical_frequencies_cm-1": [], "highest_polar_longitudinal_frequency_cm-1": 420}, "ground_state": {"method": "r²SCAN", "program": "dft", "energy_above_hull_meV_per_atom": 34, "magnetic_order": "none"}, "notes_on_the_results": {"notes": ["The k-mesh may be coarse for the vibrations. It wasn't refined further, since a small error in their forces would change the static permittivity by under 4%.", "The least direct gap is only 1.47 eV in r²SCAN, whose gaps are usually too narrow, so the electronic permittivity and the figures that grow with it may be too large. In our tests r²SCAN's ε∞ was 7% above measurement in GaAs, but 29% in Cu₂O, whose band edge has d states.", "Of the 3.28 that the ions add to the mean permittivity, 0.73 comes from the vibration at 226 cm⁻¹ (kinetic energy 53% Ru and 43% Ge), 0.50 from that at 242 cm⁻¹ (55% Ru and 38% Ge) and 0.44 from that at 236 cm⁻¹ (48% Ge and 46% Ru). The lowest vibration that adds 0.1 or more is at 156 cm⁻¹ (78% Ge and 13% P), and adds 0.14. The polar vibrations' mean frequency, weighted by what each adds and taken over inverse squares, is 224 cm⁻¹.", "The lowest optical vibration's kinetic energy is 82% Ge and 15% P, and the highest one's 80% P and 19% Ge."]}, "run_times": {"this_property": ["r²SCAN DFPT Γ-point phonons, permittivity and Born charges with their ground state (9 atoms, 150 k-points, further k-points of its own for the field's response): 73 s on 16 vCPUs (AMD EPYC)."]}}